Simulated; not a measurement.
{"material": "amorphous SiO₂/largely crystalline HfO₂ with an oxide layer of 50% Li and 50% U", "family": "dipole layers between amorphous silica and largely crystalline hafnia", "design": {"dopant": "Li", "codopant": "U", "share": 50}, "added_cations_1e14_per_cm2": {"Li": 3.63, "U": 3.63}, "method": "Learned potentials made this structure. NEP89 quenched the two films, and PET-MAD relaxed them, and then, with every mass set to 25 u, melted the middle of the stack at 5000 K, held it at 3200 K for 4.5 ps, cooled it to 1400 K in 9 ps and then to 100 K, and relaxed it. r²SCAN at 500 eV (PAW, Γ point, dipole correction) then relaxed it for up to 12 steps, towards 0.12 eV/Å. Atoms tagged 0 stayed where the potentials put them, and those tagged 2 moved as one body. The undoped stacks' and crystalline oxides' values were calculated beforehand in the DFT code, with the same PAW files. A threshold shift is the vacuum step of a blank, which is the same stack with a layer of HfO₂, less this stack's.", "check_against_measurements": "This method missed its check: for six elements, differences between mean shifts were 0.32 V off, where 0.25 was allowed and predicting no change gives 0.44. That supports a large change's direction, and not its size. The other quantities are unchecked. No measured shift was compared for Li. No measured shift was compared for U.", "limits": "There is no silicon channel, gate metal or fixed charge, and the layer was put at the interface by hand. The potentials have no explicit long-range electrostatics. PET-MAD's energies favour large dipoles more than r²SCAN's do, so it probably exaggerates differences between layers. The slab's free faces can set its gap. The melt's height is fixed by an assumed volume for each oxide, which the added thickness mostly repeats.", "note": "This is one small glass. Its step scatters from glass to glass by 0.6 to 1.2 V, depending on the layer, so only the mean of many is a prediction. A state's shares are as the DFT code divides it among the atoms, and another division would give other shares.", "zero_of_the_shifts": "The blank only adds HfO₂ to HfO₂, which should shift nothing, yet its vacuum step lies 0.26 ± 0.05 V from that of the stack with no layer, for an unknown cause. So the zero of these shifts is unsure by about that much, and those from the blank were mostly more negative than the measured ones.", "threshold_shift_of_all_cells_V": {"mean": -0.603, "standard_error": 0.077, "cells": 122, "mean_from_the_stack_with_no_layer": -0.338}, "r2SCAN": {"vacuum_step_hafnia_less_silica_eV": -1.577, "slab_gap_eV": 1.839, "highest_filled_state_shares": {"O": 0.92, "Si": 0.03, "Hf": 0.01, "U": 0.03, "Li": 0.02}, "lowest_empty_state_shares": {"O": 0.09, "Si": 0.0, "Hf": 0.0, "U": 0.9, "Li": 0.0}, "threshold_shift_V": 0.301, "largest_force_left_eV_per_angstrom": 0.088, "dopants": {"Li": {"effective_coordination_number": 3.11, "oxygen_bond_angstrom": 1.952, "share_of_its_oxygens_on_Si": 0.36, "share_of_its_oxygens_on_Hf": 0.64}, "U": {"effective_coordination_number": 4.04, "oxygen_bond_angstrom": 1.973, "share_of_its_oxygens_on_Si": 0.33, "share_of_its_oxygens_on_Hf": 0.5}}, "Si_O_Si_bridges": 42, "oxygens_on_one_Si": 12, "O_O_bonds": 0}, "structure_from_the_learned_potentials": {"cell_angstrom": [10.5, 10.5, 29.0], "elements": "O O O O O O Si O Si Si Si O O O O O Si Si Si O O O O O O Si Si Si O O O Si O O O O Si O O O O Si O O O O Si Si O O Si Si O O Si O O O O O Si Si Si Si O O O Si O O O Si O O Hf O O Hf Hf Hf O O O Hf O O O O Hf O O O Hf O O Hf O O O O Hf O Hf O O Hf O O O O O O Hf Hf Hf O Hf Hf O O O Hf Hf O Hf O O O Hf O Hf O O O O O O O O Hf Hf O O Hf O O O O O U U Li O O O Li O Li O O U O O Li U O", "tags": "0100011001001011101011011001110111101000011011110111000011000001101010102222111211211221221221212221112212222111221111111222111212112121212222111111111111111111111111", "positions_angstrom": [[2.609, 7.785, 8.222], [7.711, 4.782, 10.808], [5.663, 5.964, 8.439], [4.306, 8.141, 6.274], [8.296, 1.01, 6.111], [8.952, 6.919, 11.982], [8.81, 3.625, 10.918], [8.242, 5.737, 7.434], [5.286, 4.387, 8.373], [9.146, 1.399, 16.18], [10.488, 8.053, 6.388], [6.395, 3.799, 7.364], [5.388, 1.031, 12.492], [2.153, 3.563, 5.654], [4.948, 3.951, 9.909], [1.144, 9.625, 9.557], [3.521, 4.046, 10.732], [8.825, 5.439, 5.948], [1.278, 8.063, 9.092], [3.838, 4.085, 7.711], [6.856, 10.449, 10.281], [6.208, 8.99, 15.688], [0.274, 1.742, 5.944], [8.013, 6.984, 14.641], [4.715, 9.017, 13.762], [6.728, 1.001, 6.441], [0.624, 3.317, 6.188], [3.18, 9.261, 13.168], [7.72, 7.084, 9.683], [9.47, 0.008, 10.68], [6.477, 1.127, 8.069], [5.657, 0.302, 9.215], [9.673, 4.842, 14.476], [4.458, 0.991, 10.052], [3.494, 2.759, 11.728], [6.797, 8.0, 7.458], [0.839, 3.347, 9.313], [1.538, 8.068, 5.87], [9.853, 0.628, 8.138], [2.889, 5.972, 6.199], [6.051, 10.086, 6.017], [2.207, 6.679, 11.703], [0.876, 1.77, 9.764], [4.785, 4.361, 5.294], [9.202, 3.384, 12.456], [2.236, 3.953, 9.764], [8.046, 0.824, 10.98], [0.109, 0.365, 9.537], [9.567, 6.902, 5.65], [10.122, 4.057, 10.096], [4.058, 1.236, 11.625], [7.691, 6.367, 11.138], [9.976, 4.324, 5.618], [4.895, 9.647, 8.339], [7.15, 6.618, 8.251], [6.222, 2.207, 5.457], [6.347, 6.669, 11.988], [3.307, 5.488, 11.454], [7.487, 4.775, 5.185], [0.604, 3.731, 7.742], [3.409, 4.463, 6.177], [5.507, 8.925, 7.02], [6.265, 3.812, 5.743], [8.745, 3.618, 13.988], [1.33, 7.072, 10.361], [0.049, 7.833, 8.04], [7.311, 9.262, 13.268], [2.859, 7.511, 6.639], [0.015, 0.554, 16.306], [9.984, 9.557, 6.039], [8.183, 2.275, 10.272], [9.77, 0.587, 6.532], [8.953, 3.667, 21.801], [1.96, 8.918, 21.808], [7.204, 10.332, 22.286], [3.704, 1.272, 23.815], [2.041, 1.19, 18.175], [6.346, 7.486, 13.756], [3.903, 0.683, 18.462], [5.455, 2.419, 23.389], [10.101, 8.716, 13.637], [7.108, 4.743, 19.999], [3.709, 8.963, 23.766], [0.172, 0.831, 18.485], [7.966, 1.019, 12.567], [1.957, 6.196, 21.998], [7.206, 6.523, 23.81], [9.292, 5.054, 18.554], [7.205, 5.082, 22.285], [1.956, 3.668, 21.804], [5.524, 6.997, 18.125], [5.459, 3.665, 21.802], [3.705, 10.331, 22.29], [7.162, 3.908, 14.19], [8.955, 8.916, 21.804], [0.147, 6.669, 17.847], [0.207, 6.522, 23.813], [5.454, 0.944, 22.001], [7.206, 1.273, 23.811], [5.689, 1.664, 15.032], [7.402, 6.094, 18.476], [3.986, 4.847, 20.191], [8.955, 2.42, 23.386], [3.707, 3.714, 23.76], [0.325, 10.066, 20.156], [1.958, 7.667, 23.39], [1.956, 0.946, 22.0], [0.205, 1.274, 23.813], [3.708, 6.521, 23.811], [0.057, 2.38, 19.787], [7.135, 10.007, 20.165], [3.869, 2.109, 19.939], [0.206, 10.333, 22.289], [3.706, 5.082, 22.284], [8.922, 8.665, 19.733], [7.233, 2.198, 19.67], [5.328, 3.322, 19.584], [3.561, 5.826, 18.514], [5.298, 6.455, 15.164], [3.159, 7.094, 16.765], [1.647, 5.535, 18.465], [5.456, 7.668, 23.386], [1.956, 2.419, 23.388], [0.205, 8.964, 23.764], [5.449, 8.476, 19.755], [3.561, 7.489, 19.718], [7.097, 4.707, 16.847], [8.956, 0.943, 21.998], [1.794, 8.529, 19.777], [5.454, 8.916, 21.802], [7.15, 0.635, 18.33], [5.494, 1.856, 17.907], [5.456, 6.194, 21.996], [3.663, 9.935, 20.071], [7.203, 8.965, 23.761], [1.092, 8.594, 17.939], [7.206, 3.716, 23.762], [7.225, 7.457, 20.035], [0.203, 3.715, 23.76], [0.206, 5.083, 22.286], [8.956, 7.668, 23.389], [8.957, 6.195, 21.999], [8.732, 7.507, 17.998], [8.871, 3.371, 19.551], [4.163, 3.855, 14.826], [5.607, 9.744, 18.209], [7.753, 0.563, 16.188], [4.694, 4.314, 17.781], [0.276, 6.864, 15.9], [4.545, 8.263, 16.236], [5.658, 4.155, 15.725], [2.023, 2.532, 20.246], [3.483, 9.85, 16.861], [9.039, 2.161, 17.678], [0.102, 7.401, 19.977], [0.556, 10.182, 14.368], [9.176, 2.316, 14.864], [1.675, 9.377, 16.311], [8.947, 10.155, 18.417], [3.0, 8.02, 12.126], [6.549, 0.349, 14.078], [3.032, 0.129, 12.243], [1.199, 6.264, 12.885], [9.135, 8.896, 12.009], [9.975, 6.823, 13.998], [2.222, 9.302, 14.438]]}, "structure_after_r2SCAN": {"cell_angstrom": [10.5, 10.5, 29.0], "elements": "O O O O O O Si O Si Si Si O O O O O Si Si Si O O O O O O Si Si Si O O O Si O O O O Si O O O O Si O O O O Si Si O O Si Si O O Si O O O O O Si Si Si Si O O O Si O O O Si O O Hf O O Hf Hf Hf O O O Hf O O O O Hf O O O Hf O O Hf O O O O Hf O Hf O O Hf O O O O O O Hf Hf Hf O Hf Hf O O O Hf Hf O Hf O O O Hf O Hf O O O O O O O O Hf Hf O O Hf O O O O O U U Li O O O Li O Li O O U O O Li U O", "tags": "0100011001001011101011011001110111101000011011110111000011000001101010102222111211211221221221212221112212222111221111111222111212112121212222111111111111111111111111", "positions_angstrom": [[2.609, 7.785, 8.222], [7.734, 4.803, 10.828], [5.663, 5.964, 8.439], [4.306, 8.141, 6.274], [8.296, 1.01, 6.111], [9.014, 6.946, 11.948], [8.845, 3.657, 10.903], [8.242, 5.737, 7.434], [5.286, 4.387, 8.373], [9.235, 1.444, 16.148], [10.488, 8.053, 6.388], [6.395, 3.799, 7.364], [5.416, 1.122, 12.532], [2.153, 3.563, 5.654], [4.969, 3.93, 9.903], [1.155, 9.643, 9.541], [3.544, 4.054, 10.718], [8.825, 5.439, 5.948], [1.284, 8.078, 9.086], [3.838, 4.085, 7.711], [6.875, 10.47, 10.282], [6.41, 8.979, 15.64], [0.274, 1.742, 5.944], [8.126, 7.026, 14.586], [4.796, 9.093, 13.812], [6.728, 1.001, 6.441], [0.624, 3.317, 6.188], [3.255, 9.278, 13.176], [7.753, 7.093, 9.663], [9.488, 0.033, 10.674], [6.477, 1.127, 8.069], [5.668, 0.299, 9.211], [9.779, 4.877, 14.468], [4.492, 1.009, 10.061], [3.497, 2.775, 11.725], [6.797, 8.0, 7.458], [0.855, 3.367, 9.308], [1.538, 8.068, 5.87], [9.853, 0.628, 8.138], [2.889, 5.972, 6.199], [6.051, 10.086, 6.017], [2.298, 6.713, 11.688], [0.884, 1.791, 9.762], [4.785, 4.361, 5.294], [9.284, 3.41, 12.429], [2.254, 3.969, 9.76], [8.07, 0.86, 10.947], [0.124, 0.384, 9.526], [9.567, 6.902, 5.65], [10.147, 4.1, 10.078], [4.092, 1.267, 11.626], [7.738, 6.396, 11.122], [9.976, 4.324, 5.618], [4.895, 9.647, 8.339], [7.15, 6.618, 8.251], [6.222, 2.207, 5.457], [6.397, 6.739, 11.955], [3.371, 5.51, 11.413], [7.487, 4.775, 5.185], [0.604, 3.731, 7.742], [3.409, 4.463, 6.177], [5.507, 8.925, 7.02], [6.265, 3.812, 5.743], [8.832, 3.684, 13.951], [1.383, 7.126, 10.382], [0.049, 7.833, 8.04], [7.364, 9.338, 13.19], [2.859, 7.511, 6.639], [0.116, 0.622, 16.246], [9.984, 9.557, 6.039], [8.215, 2.31, 10.246], [9.77, 0.587, 6.532], [9.126, 3.643, 21.759], [2.134, 8.894, 21.766], [7.377, 10.308, 22.244], [3.877, 1.248, 23.773], [2.195, 1.162, 18.132], [6.472, 7.559, 13.714], [4.056, 0.675, 18.429], [5.628, 2.395, 23.347], [10.177, 8.751, 13.587], [7.269, 4.724, 19.947], [3.882, 8.94, 23.724], [0.321, 0.841, 18.426], [7.992, 1.089, 12.541], [2.13, 6.172, 21.956], [7.38, 6.499, 23.768], [9.46, 5.056, 18.528], [7.378, 5.058, 22.243], [2.129, 3.645, 21.762], [5.697, 6.982, 18.087], [5.632, 3.641, 21.76], [3.878, 10.307, 22.248], [7.247, 4.015, 14.104], [9.128, 8.892, 21.762], [0.321, 6.667, 17.79], [0.38, 6.499, 23.77], [5.627, 0.921, 21.958], [7.379, 1.25, 23.769], [5.825, 1.756, 15.04], [7.586, 6.089, 18.445], [4.151, 4.832, 20.146], [9.128, 2.396, 23.344], [3.88, 3.69, 23.718], [0.496, 10.064, 20.104], [2.131, 7.644, 23.348], [2.129, 0.922, 21.958], [0.378, 1.25, 23.771], [3.881, 6.497, 23.769], [0.212, 2.378, 19.73], [7.289, 9.981, 20.116], [4.025, 2.097, 19.901], [0.379, 10.309, 22.247], [3.879, 5.058, 22.242], [9.1, 8.658, 19.684], [7.394, 2.179, 19.662], [5.49, 3.303, 19.551], [3.715, 5.813, 18.484], [5.433, 6.496, 15.121], [3.34, 7.143, 16.772], [1.815, 5.498, 18.365], [5.63, 7.644, 23.344], [2.129, 2.395, 23.346], [0.378, 8.94, 23.722], [5.619, 8.456, 19.726], [3.722, 7.478, 19.673], [7.264, 4.744, 16.771], [9.129, 0.919, 21.956], [1.961, 8.534, 19.735], [5.627, 8.893, 21.759], [7.3, 0.633, 18.305], [5.649, 1.845, 17.888], [5.63, 6.17, 21.954], [3.84, 9.92, 20.029], [7.376, 8.941, 23.719], [1.246, 8.595, 17.9], [7.379, 3.692, 23.72], [7.402, 7.44, 19.996], [0.376, 3.692, 23.717], [0.379, 5.06, 22.244], [9.13, 7.644, 23.347], [9.13, 6.171, 21.956], [8.908, 7.505, 17.964], [9.023, 3.364, 19.515], [4.246, 3.971, 14.868], [5.76, 9.713, 18.156], [7.86, 0.578, 16.166], [4.865, 4.312, 17.733], [0.411, 6.934, 15.85], [4.763, 8.269, 16.268], [5.79, 4.223, 15.686], [2.171, 2.537, 20.191], [3.658, 9.855, 16.796], [9.137, 2.184, 17.647], [0.286, 7.382, 19.927], [0.618, 10.206, 14.379], [9.178, 2.367, 14.838], [1.849, 9.324, 16.257], [9.105, 10.163, 18.381], [3.132, 8.018, 12.147], [6.623, 0.418, 14.055], [3.11, 0.125, 12.226], [1.294, 6.276, 12.868], [9.23, 8.924, 11.964], [10.08, 6.859, 13.957], [2.258, 9.33, 14.402]]}, "run_times": ["melt and quench of 2 cells with the learned potential PET-MAD, 64 runs (166 atoms): 2,204 to 5,526 s each on 4 vCPUs (AMD EPYC, Intel Xeon).", "r²SCAN relaxation, 127 runs (166 atoms): 460 to 5,782 s each on 16 vCPUs (AMD EPYC, Intel Xeon).", "HSE06 single point, 4 runs (166 atoms): 668 to 1,312 s each on 16 vCPUs (AMD EPYC, Intel Xeon)."]}